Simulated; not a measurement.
{"material": "LaRu₂ on 4H-SiC(0001)", "family": "contacts to silicon carbide", "design": {"semiconductor": "4H-SiC", "face": "(0001)", "contact": "LaRu2"}, "name": "LaRu₂ on 4H-SiC(0001)", "semiconductor": "4H-SiC", "semiconductor_face": "(0001)", "contact": "LaRu2", "contact_structure": "relaxed from COD 1523459", "contact_space_group": "Fd-3m", "spin": "none, so any magnetic order is left out", "terminating_element": null, "segregated_element": null, "method": "Periodic cells of alternating semiconductor and contact, each with two interfaces and its own orientation of the contact, which takes the strain. The learned potential PET-MAD chose each cell's endings and arrangement. Our DFT code then relaxed all but the semiconductor's middle in r²SCAN (PAW, 480 eV). A barrier joins r²SCAN's Fermi level to the bulk's HSE06 band edges through the electrostatic potential in that middle, with spin–orbit coupling in the valence edge. It is the named face's, and the interface energy is the mean of that face's and the opposite one's. The interface energy is against the bulk semiconductor and the strained contact, whose strain energy is the learned potential's, at the chemical potentials given, and against the pure element for any added atoms. A relaxation has settled once its forces are under 0.12 eV/Å and the next step promises under 0.03 eV, or once they are under 0.35 eV/Å and two steps have gained under 0.03 eV.", "check_against_measurements": {"summary": "This method failed its comparison with measurements on such contacts. Against 8 published barriers of cleanly laid or reacted contacts on bare 6H-SiC, it was 0.39 eV off (root mean square), and 0.18 eV too high on average. Seven more, on oxygen-covered 3C-SiC, were 0.71 eV too low. Over all 15, the difference between two contacts was 0.51 eV off, which is worse than the 0.41 eV of predicting none, and had the right sign in only 12 of 23 pairs that differ by 0.2 eV or more. Most compounds, and interface energies, are unchecked. The calculated gaps are 0.11 to 0.14 eV under the measured ones in Hara's thesis (Kyoto University). So these values are this method's, and aren't known to be a real contact's.", "properties": {}}, "notes": ["on this polar face the barrier is rough, as the potential's slope in the semiconductor's middle is followed in a straight line to the face", "every interface is clean and at 0 K; the search lets the outer 3 to 4 Å of each crystal mix, which for a reactive metal can take up most or all of the contact, as that may be only 11 Å thick", "the search is short and can miss the lowest arrangement, and the barriers have no image lowering or band bending", "the k-mesh is shifted to leave out the zone's centre, so states at a band's very edge aren't sampled; a negative barrier means that the Fermi level lies in the band, and its size is rough", "VASP supplied the band edges' small steps from the k-mesh to the true extrema, and the spin–orbit shift", "the search could add or remove outer atoms, so the element that meets the contact needn't be the one that usually ends this face"], "caution": "Some of these results are doubtful; see the notes after them.", "electron_barrier_eV": 1.07, "hole_barrier_eV": 2.07, "hse06_band_gap_eV": 3.14, "interface_energy_J_per_m2": 0.82, "values_are": "means over the cells", "cells_without_a_result": 0, "barrier_standard_error_eV": 0.27, "barrier_standard_error_is": "from the 0.27 eV by which such a contact's cells usually scatter", "chemical_potentials_against_the_elements_eV": {"Si": -0.36, "C": -0.36, "La": -0.15, "Ru": -0.08}, "cells": [{"contact_face": "(111)", "contact_strains_percent": [-1.8, -1.8], "area_angstrom2": 24.6, "formula": "C25La8Ru14Si25", "electron_barrier_eV": 1.07, "hole_barrier_eV": 2.07, "interface_energy_J_per_m2": 0.82, "rough_electron_barrier_at_the_opposite_face_eV": 3.02, "k_mesh": [6, 6, 1], "largest_force_eV_per_angstrom": 0.08, "relaxation_settled": true, "thickest_mixed_layer_angstrom": 1.5, "contact_atoms": 22, "contact_atoms_over_3.6_angstrom_from_the_semiconductors": 12, "structure_from_the_learned_potential": {"lattice_angstrom": [[0.0, 5.327, 0.0], [-4.614, -2.664, 0.0], [-2.108, -2.728, 38.748]], "species": ["Ru", "Ru", "Ru", "La", "Si", "La", "C", "C", "C", "Si", "Si", "Si", "C", "C", "C", "Si", "Si", "Si", "C", "C", "C", "Si", "Si", "Si", "C", "C", "C", "Si", "Si", "Si", "C", "C", "C", "Si", "Si", "Si", "C", "C", "C", "Si", "Si", "Si", "C", "C", "C", "Si", "Si", "Si", "C", "C", "C", "Si", "Si", "Si", "Ru", "Ru", "La", "C", "Ru", "La", "Ru", "Ru", "Ru", "La", "Ru", "La", "Ru", "Ru", "Ru", "La", "Ru", "La"], "cartesian_positions_angstrom": [[-2.35, 1.28, -12.633], [-2.329, -1.267, -12.629], [-4.539, -0.015, -12.622], [-4.612, -2.665, -10.495], [-1.539, 2.662, -10.861], [-3.076, -0.001, -9.686], [-4.597, -0.903, -7.87], [-1.537, -0.867, -7.87], [-3.099, 1.766, -7.871], [-3.068, 3.513, -7.257], [-1.512, 0.914, -7.258], [-0.038, 3.559, -7.257], [-1.539, 0.892, -5.342], [-3.071, -1.777, -5.341], [-4.617, 0.884, -5.342], [-4.612, -0.889, -4.735], [-1.538, 4.441, -4.735], [-3.078, 1.774, -4.735], [-4.614, -0.888, -2.836], [-1.538, 4.44, -2.836], [-3.076, 1.776, -2.836], [-3.076, 0.0, -2.205], [0.0, 0.0, -2.205], [-1.538, 2.664, -2.205], [-3.076, 0.0, -0.312], [0.0, 0.0, -0.312], [-1.538, 2.664, -0.312], [-4.614, -0.888, 0.312], [-1.538, 4.44, 0.312], [-3.076, 1.776, 0.312], [-4.614, -0.888, 2.199], [-1.538, 4.44, 2.199], [-3.076, 1.776, 2.199], [-1.538, 0.888, 2.83], [-3.076, -1.776, 2.83], [-4.614, 0.888, 2.83], [-1.538, 0.889, 4.73], [-3.075, -1.774, 4.731], [-4.613, 0.89, 4.73], [-4.614, -0.887, 5.345], [-1.537, 4.441, 5.349], [-3.076, 1.778, 5.347], [-0.0, 1.777, 7.242], [-3.074, 1.779, 7.244], [-1.535, 4.441, 7.248], [-3.079, 0.002, 7.865], [-4.609, 2.669, 7.869], [-1.536, 2.662, 7.871], [-3.097, -0.006, 9.738], [-4.602, 2.66, 9.756], [-1.54, 2.654, 9.794], [-1.534, 4.421, 10.348], [-3.069, 1.769, 10.406], [-0.012, 1.784, 10.426], [-2.896, 0.001, 12.043], [-0.086, 0.06, 12.066], [-1.727, 2.662, 13.261], [-1.505, 0.002, 13.427], [-0.397, -0.002, 14.969], [-3.516, -0.009, 15.175], [-1.208, 3.941, 16.952], [-1.209, 1.366, 16.957], [-3.381, 2.653, 17.027], [-3.522, -0.011, 18.646], [-1.988, 2.65, 19.4], [-0.496, -0.026, 19.808], [-2.831, 1.325, 21.576], [-2.863, -1.371, 21.584], [-0.422, 2.615, 21.575], [-0.591, -0.07, 23.206], [-3.652, -0.069, 24.011], [-2.115, 2.595, 24.48]]}, "structure_relaxed_in_r2scan": {"lattice_angstrom": [[0.0, 5.327, 0.0], [-4.614, -2.664, 0.0], [-2.122, -2.729, 39.17]], "species": ["Ru", "Ru", "Ru", "La", "Si", "La", "C", "C", "C", "Si", "Si", "Si", "C", "C", "C", "Si", "Si", "Si", "C", "C", "C", "Si", "Si", "Si", "C", "C", "C", "Si", "Si", "Si", "C", "C", "C", "Si", "Si", "Si", "C", "C", "C", "Si", "Si", "Si", "C", "C", "C", "Si", "Si", "Si", "C", "C", "C", "Si", "Si", "Si", "Ru", "Ru", "La", "C", "Ru", "La", "Ru", "Ru", "Ru", "La", "Ru", "La", "Ru", "Ru", "Ru", "La", "Ru", "La"], "cartesian_positions_angstrom": [[-2.325, 1.278, -12.92], [-2.348, -1.285, -12.924], [-4.538, 0.008, -12.912], [-4.616, -2.672, -11.098], [-1.536, 2.663, -11.147], [-3.077, -0.004, -9.603], [-4.598, -0.891, -7.871], [-1.544, -0.873, -7.872], [-3.087, 1.762, -7.873], [-3.074, 3.507, -7.25], [-1.502, 0.91, -7.25], [-0.039, 3.571, -7.25], [-1.538, 0.89, -5.34], [-3.074, -1.777, -5.341], [-4.616, 0.887, -5.34], [-4.613, -0.888, -4.734], [-1.539, 4.44, -4.734], [-3.076, 1.774, -4.734], [-4.614, -0.888, -2.836], [-1.538, 4.44, -2.836], [-3.076, 1.776, -2.836], [-3.076, 0.0, -2.205], [0.0, 0.0, -2.205], [-1.538, 2.664, -2.205], [-3.076, 0.0, -0.312], [0.0, 0.0, -0.312], [-1.538, 2.664, -0.312], [-4.614, -0.888, 0.312], [-1.538, 4.44, 0.312], [-3.076, 1.776, 0.312], [-4.614, -0.888, 2.199], [-1.538, 4.44, 2.199], [-3.076, 1.776, 2.199], [-1.538, 0.888, 2.83], [-3.076, -1.776, 2.83], [-4.614, 0.888, 2.83], [-1.538, 0.887, 4.732], [-3.075, -1.776, 4.732], [-4.614, 0.888, 4.732], [-4.614, -0.889, 5.344], [-1.538, 4.439, 5.348], [-3.076, 1.775, 5.344], [0.0, 1.774, 7.24], [-3.076, 1.774, 7.243], [-1.538, 4.441, 7.25], [-3.082, 0.002, 7.865], [-4.608, 2.666, 7.864], [-1.538, 2.659, 7.864], [-3.084, 0.004, 9.752], [-4.594, 2.664, 9.742], [-1.533, 2.659, 9.772], [-1.524, 4.426, 10.345], [-3.059, 1.785, 10.425], [-0.013, 1.785, 10.397], [-2.903, -0.035, 12.079], [-0.072, 0.07, 12.051], [-1.712, 2.675, 13.347], [-1.524, 0.032, 13.414], [-0.24, 0.014, 14.817], [-3.38, -0.004, 15.293], [-1.207, 3.868, 17.005], [-1.188, 1.45, 17.013], [-3.639, 2.656, 16.98], [-3.48, 0.01, 18.709], [-1.954, 2.683, 19.452], [-0.464, 0.001, 19.919], [-2.848, 1.266, 21.627], [-2.852, -1.368, 21.623], [-0.444, 2.642, 21.642], [-0.589, -0.05, 23.262], [-3.675, -0.056, 24.11], [-2.124, 2.604, 24.496]]}}], "notes_on_the_results": {"notes": ["the chemical potentials given are in the middle of the range that the two crystals allow; the search could add or remove atoms at those, as if from a reservoir, and the interface energy includes what that gained; had the two crystals been their only source, with pure elements left over, the same cells would give about 0.9 J/m², or less if those elements reacted in turn", "in its cell the two crystals have mixed, so the interface isn't abrupt: the barrier there is that of the mixed layer found, and not of the contact's own crystal and face, and the interface energy includes the heat of that reaction, as far as this thin cell and short search let it go", "the learned potential has this contact's own cell up to 5% from r²SCAN's, so its choice of cells, and the strain energy that the interface energy rests on, are less sure"]}, "run_times": ["structure search with the learned potential PET-MAD (72 atoms): 474 s on 16 vCPUs (AMD EPYC).", "r²SCAN relaxation in our DFT code (72 atoms): 193 s on 16 vCPUs (AMD EPYC).", "r²SCAN single point in our DFT code (72 atoms): 185 s on 16 vCPUs (AMD EPYC)."]}